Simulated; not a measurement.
{"formula": "Mg2NiRh5B2", "space_group": "P4/mbm", "property": "Bader charges", "method": {"name": "r²SCAN, with Bader's analysis of the density", "program": "our DFT code", "known_error": "In our tests on over 100 crystals, our DFT code's and VASP's mean charges of an element differed by 0.01 e in the median, and by about 0.3 e at most, in perchlorates, where our DFT code's match a calculation with all the electrons."}, "notes": ["A Bader charge is not an oxidation state: in a salt it's usually smaller, and in an alloy it also counts how the atoms share the space.", "Our own script averages the atoms' charges, and gives any maximum of the density on a bond between two like atoms of a non-metal or metalloid to those atoms.", "Electrons between the atoms, as in an electride, count as an atom's unless the density has a maximum there.", "The remaining notes are on the crystal's structure and ground state.", "r²SCAN can give a metal moments that are too large, or that the real one lacks, and can choose the wrong order."], "structure": {"cell": {"a": 9.284, "c": 2.889}, "sites": [["Mg", "4g", 0.1763, 0.6763, 0], ["Ni", "2a", 0, 0, 0], ["Rh", "2c", 0, 0.5, 0.5], ["Rh", "8j", 0.0708, 0.2142, 0.5], ["B", "4g", 0.3728, 0.8728, 0]], "relaxed_in": "r²SCAN", "starting_structure": "a calculated one from the Materials Cloud three-dimensional crystals database, as copied in the data set Massive Atomic Diversity"}, "values": {"mean_charges_e": {"Mg": 1.63, "Ni": 0.12, "Rh": -0.67, "B": -0.02}, "mean_basin_volumes_Å3": {"Mg": 5.2, "Ni": 11.1, "Rh": 17.7, "B": 7.2}}, "ground_state": {"method": "r²SCAN", "program": "our DFT code", "energy_above_hull_meV_per_atom": 0, "magnetic_order": "ferromagnetic"}, "run_times": {"this_property": ["Our DFT code, r²SCAN single point with Bader charges (20 atoms, 352 k-points, spin-polarised): 52 s on 16 vCPUs (AMD EPYC)."]}}